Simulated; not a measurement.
{"formula": "AuGa", "space_group": "Cmcm", "property": "relaxed structure and formation energy", "method": {"name": "r²SCAN", "program": "our DFT code", "known_error": "On alloys and other crystals with few anions or none in our tests, it missed measured formation enthalpies by 0.05 eV per atom and volumes by 1.5% on average. Its competing phases and elements may have used any of our builds. Put on one zero, their energies agreed within 0.13 meV per atom in nine of ten, but about one magnetic run in fifty ended in another state."}, "notes": ["The values with spin–orbit coupling rest on a further run, with no atom moved. All the others leave it out. In our tests on six compounds, our DFT code and VASP differed by 0.01 eV per atom on average in the coupling's effect on the formation energy.", "The hull is built from a list of measured and predicted phases of these elements, in the same method. Most of those were relaxed by a learned potential and then loosely by DFT, which in a few left the potential's cell as it was.", "In our tests the cohesive energies of 22 transition metals missed by 0.4 eV per atom on average, and a compound carries its elements' errors in proportion.", "The states at the Fermi level are averaged over about 0.1 eV.", "The formation energy is relative to fcc Au and α-Ga."], "values": {"formation_energy_eV_per_atom": -0.185, "energy_above_hull_meV_per_atom": 34, "cohesive_energy_eV_per_atom": 3.32, "band_gap_eV": 0.0, "states_at_fermi_level_per_eV_per_atom": 0.3, "unenhanced_sommerfeld_coefficient_mJ_per_K2_per_mol_of_atoms": 0.71, "density_g_per_cm3": 11.92, "volume_Å3_per_atom": 18.57, "magnetic_order": "none", "formation_energy_with_spin_orbit_eV_per_atom": -0.199, "band_gap_with_spin_orbit_eV": 0.0, "states_at_fermi_level_with_spin_orbit_per_eV_per_atom": 0.3, "dimensions_of_bonding": 3, "is_polar": false, "nearest_neighbours_Å": {"Au–Ga": 2.6}, "neighbours": {"Au": "5 Ga (1 at 2.60, 2 at 2.62 and 2 at 2.65 Å) and 4 Au (2 at 2.96 and 2 at 3.23 Å)", "Ga": "5 Au (1 at 2.60, 2 at 2.62 and 2 at 2.65 Å) and 6 Ga (4 at 3.15 and 2 at 3.23 Å)"}, "lowest_mixture_of_other_formulas": [{"formula": "Au3Ga2", "space_group": "Pnma", "share_of_atoms": 0.625, "formation_energy_eV_per_atom": -0.187, "structure_is_from": "Alexandria"}, {"formula": "AuGa2", "space_group": "Fm-3m", "share_of_atoms": 0.375, "formation_energy_eV_per_atom": -0.225, "structure_is_from": "the Materials Project"}], "energy_above_that_mixture_meV_per_atom": 16}, "measured": ["Measured on AuGa (B31, Pnma): band gap 0 eV (a metal, no gap).", "Measured on AuGa (B31): band gap 0 eV (a metal, no gap).", "Measured on GaAu (Pnma): volume 17.14 Å³/atom (diffraction)."], "structure": {"cell": {"a": 3.23, "b": 9.33, "c": 4.93}, "sites": [["Au", "4c", 0, 0.0877, 0.25], ["Ga", "4c", 0, 0.809, 0.25]], "relaxed_in": "r²SCAN", "before_relaxation": {"source": "a calculated one from the Alexandria database", "space_group": "P2_1/m", "cell": {"a": 3.206, "b": 5.016, "c": 5.002, "beta": 107.61}, "sites": [["Au", "2e", 0.0902, 0.25, 0.1721], ["Ga", "2e", 0.8018, 0.25, 0.6208]]}}, "notes_on_the_results": {"notes": ["DFT reaches this structure both by itself and after a learned potential has taken the relaxation's first steps. No distortion of lower symmetry was looked for, except any that an order of spins or orbitals brings, so the crystal may be unstable against one.", "The crystal's relaxation began in space group P2_1/m with 4 atoms in the primitive cell, and ended within 0.03 Å of the higher symmetry of space group Cmcm.", "The crystal lies 34 meV per atom above another structure of this formula, a measured one (COD 9008926) in space group Pnma. That structure has a formation energy of −0.219 eV per atom and 17.7 Å³ per atom, and is listed with 8 atoms in its primitive cell. On its own mesh of k-points, that structure's gap is zero in r²SCAN.", "No lower state came from starting with parallel spins."]}, "run_times": {"relaxation_and_ground_state": ["The learned potential PET-MAD, first guess at the structure, which DFT may not use (4 atoms): 13 s on 4 vCPUs (Intel Xeon).", "Our DFT code, r²SCAN single point, 5 runs (4 atoms): from 8 s (120 k-points, spin-polarised) to 14 s (440 k-points, spin-polarised, light settings) on 4 vCPUs (Intel Xeon), summing to 54 s.", "Our DFT code, r²SCAN relaxation, 4 runs (4 atoms): from 17 s (192 k-points, 7 steps) to 38 s (480 k-points, 10 steps) on 4 vCPUs (Intel Xeon), summing to 1.8 min.", "Our DFT code, r²SCAN relaxation (4 atoms, 2,940 k-points, 5 steps): 29 s on 16 vCPUs (Intel Xeon).", "Our DFT code, r²SCAN single point with band energies (4 atoms, 600 k-points, bands at 776 k-points): 4 s on 16 vCPUs (AMD EPYC).", "Our DFT code, r²SCAN single point with density of states (4 atoms, 1,960 k-points): 14 s on 16 vCPUs (Intel Xeon).", "Our DFT code, r²SCAN+SOC single point with density of states (4 atoms, 1,960 k-points): 23 s on 16 vCPUs (Intel Xeon).", "Together these used 30 vCPU-minutes."]}}